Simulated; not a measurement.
{"material": "amorphous Y₂O₃ on GaAs", "family": "amorphous insulators on silicon, germanium and other cubic channels", "design": {"channel": "GaAs", "host": "Y", "guest": null, "share": 0.2, "nitrogen": 0}, "what": "one periodic stack of amorphous Y₂O₃ and GaAs(001), with two interfaces", "formula": "Ga48Y50As40O87", "method": "A stack is periodic, with two abrupt interfaces on GaAs(001), and has no native oxide, interlayer, hydrogen or fixed charge. Both of the channel's faces end in Ga. The insulator has just enough extra anions to take the electrons of the faces' cut bonds. The insulator was melted and quenched between the faces by the learned potential PET-MAD, with every mass set to 25 u, under restraints that keep the channel whole, its back bonds free of anions, the anions apart and the film unpolarised. Then r²SCAN relaxed it for up to about eight steps at one k-point, with the channel's inner planes held, and lined up the two sides by the potentials at their atoms. The insulator's edges are medians over 6 cells of the glass alone, which PET-MAD quenched and r²SCAN relaxed. They are from PBE0 with 1/ε∞ of exact exchange, in one snapshot of PET-MAD's zero-point and 300 K vibrations. The channel's edges are HSE06's at r²SCAN's lattice, with the valence edge raised as spin–orbit coupling raises r²SCAN's. The code is our DFT code, but for the channel's lattice and spin–orbit shift and the glass's ε∞, which are VASP's.", "check_against_measurements": {"summary": "This method failed its check, against internal photoemission from one group on 12 channels and photoemission from seven groups on silicon. Between channels, a change in the insulator's conduction edge over the channel's valence edge was 0.68 eV off (root mean square), where 0.5 was allowed and predicting no change gives 0.70. A change of insulator was 0.69 eV off for electrons, against 0.64, and 0.87 for holes, against 0.92. Without silica, both were about twice as far off as predicting no change. Against internal photoemission, the conduction edges of insulators other than silica lay 0.5 eV too low on silicon, on average, and 0.5 eV too high on germanium. Barriers for holes were 0.7 eV too high on average, and Al₂O₃'s and HfO₂'s on silicon 0.9 to 2.3 eV too high. Nine of the alloy channels weren't compared, SiGe among them. The channel's gap, which the barrier for electrons subtracts, is unchecked, as are the density, the permittivity and the bonds.", "properties": {}}, "caveats": ["The potential feels no long-range field, and it sets where the ions near the interface end up, and so the interface's dipole. Melting eight pairs again in r²SCAN moved their mean barriers by up to 0.7 eV, and the standard errors leave that out.", "A stack has a gap if r²SCAN gives it over 0.3 eV at its one k-point. The others are averaged in, and the mean is unsound if they are the majority.", "By our own rule, a cell is partly crystallised if its cations' strongest Bragg peak is over half a perfect crystal's. Glassy ones have 0.15 to 0.4 of it, and some lie between.", "The hybrid's gaps of these glasses can miss those of real films by about 2 eV either way. Silica's is 9.9 eV against a measured 8.9 (Afanas'ev and Stesmans, 2000)."], "this_stack": {"electron_barrier_ev": 1.639, "hole_barrier_ev": 2.593, "r2scan_gap_at_one_k_point_ev": 1.782}, "mean_of_all_stacks": {"electron_barrier_ev": 1.771, "hole_barrier_ev": 2.461, "percent_with_a_gap": 100.0}, "partly_crystallised": false, "strongest_bragg_peak_of_the_cations": 0.227, "mean_atom_of_the_channel_faces": {"bonds_to_insulator_anions": 2.0, "bonds_to_insulator_cations": 0.0, "bonds_along_the_face": 0.0, "share_with_under_four_bonds": 0.0}, "largest_force_left_ev_angstrom": 0.104, "quench_ps": 13.8, "structure_from_learned_potential": {"lattice_angstrom": [[11.336, 0.0, 0.0], [0.0, 11.336, 0.0], [0.0, 0.0, 32.298]], "sites_fractional": [["Ga", 0.0015, 0.0049, 0.4448], ["Ga", 0.2849, 0.2974, 0.4439], ["Ga", 0.0282, 0.5398, 0.4415], ["Ga", 0.2304, 0.7551, 0.435], ["Ga", 0.5262, 0.0292, 0.4292], ["Ga", 0.729, 0.2571, 0.4441], ["Ga", 0.484, 0.509, 0.4327], ["Ga", 0.8053, 0.7889, 0.4416], ["As", 0.128, 0.3837, 0.3997], ["As", 0.374, 0.1418, 0.3956], ["As", 0.1187, 0.8902, 0.3932], ["As", 0.3705, 0.6431, 0.3914], ["As", 0.626, 0.3864, 0.395], ["As", 0.8794, 0.1411, 0.402], ["As", 0.6401, 0.8752, 0.3964], ["As", 0.8857, 0.637, 0.3955], ["Ga", 0.0044, 0.2551, 0.3539], ["Ga", 0.2534, 0.007, 0.3511], ["Ga", 0.0047, 0.7575, 0.3492], ["Ga", 0.2504, 0.5032, 0.3515], ["Ga", 0.5042, 0.2558, 0.3502], ["Ga", 0.7596, 0.0095, 0.3531], ["Ga", 0.5073, 0.7567, 0.3502], ["Ga", 0.7548, 0.5069, 0.3513], ["As", 0.125, 0.125, 0.3071], ["As", 0.375, 0.375, 0.3071], ["As", 0.125, 0.625, 0.3071], ["As", 0.375, 0.875, 0.3071], ["As", 0.625, 0.125, 0.3071], ["As", 0.875, 0.375, 0.3071], ["As", 0.625, 0.625, 0.3071], ["As", 0.875, 0.875, 0.3071], ["Ga", 0.0, 0.0, 0.2633], ["Ga", 0.25, 0.25, 0.2633], ["Ga", 0.0, 0.5, 0.2633], ["Ga", 0.25, 0.75, 0.2633], ["Ga", 0.5, 0.0, 0.2633], ["Ga", 0.75, 0.25, 0.2633], ["Ga", 0.5, 0.5, 0.2633], ["Ga", 0.75, 0.75, 0.2633], ["As", 0.125, 0.375, 0.2194], ["As", 0.375, 0.125, 0.2194], ["As", 0.125, 0.875, 0.2194], ["As", 0.375, 0.625, 0.2194], ["As", 0.625, 0.375, 0.2194], ["As", 0.875, 0.125, 0.2194], ["As", 0.625, 0.875, 0.2194], ["As", 0.875, 0.625, 0.2194], ["Ga", 0.0, 0.25, 0.1755], ["Ga", 0.25, 0.0, 0.1755], ["Ga", 0.0, 0.75, 0.1755], ["Ga", 0.25, 0.5, 0.1755], ["Ga", 0.5, 0.25, 0.1755], ["Ga", 0.75, 0.0, 0.1755], ["Ga", 0.5, 0.75, 0.1755], ["Ga", 0.75, 0.5, 0.1755], ["As", 0.125, 0.125, 0.1316], ["As", 0.375, 0.375, 0.1316], ["As", 0.125, 0.625, 0.1316], ["As", 0.375, 0.875, 0.1316], ["As", 0.625, 0.125, 0.1316], ["As", 0.875, 0.375, 0.1316], ["As", 0.625, 0.625, 0.1316], ["As", 0.875, 0.875, 0.1316], ["Ga", 0.0057, 0.001, 0.0877], ["Ga", 0.2501, 0.2453, 0.0872], ["Ga", 0.9976, 0.5021, 0.0857], ["Ga", 0.25, 0.7507, 0.0858], ["Ga", 0.5035, 0.9971, 0.0865], ["Ga", 0.7507, 0.2466, 0.089], ["Ga", 0.5015, 0.5005, 0.0855], ["Ga", 0.749, 0.7465, 0.0859], ["As", 0.1145, 0.3606, 0.0408], ["As", 0.3778, 0.1232, 0.0436], ["As", 0.1382, 0.8906, 0.042], ["As", 0.3686, 0.6191, 0.0387], ["As", 0.6268, 0.3632, 0.0439], ["As", 0.8757, 0.1243, 0.0452], ["As", 0.6204, 0.8669, 0.0398], ["As", 0.8723, 0.6245, 0.0392], ["Ga", 0.9593, 0.2638, 0.9946], ["Ga", 0.2729, 0.0071, 0.9916], ["Ga", 0.9997, 0.7773, 0.0034], ["Ga", 0.2668, 0.4502, 0.0001], ["Ga", 0.4937, 0.2492, 0.9982], ["Ga", 0.7821, 0.973, 0.0035], ["Ga", 0.4627, 0.7721, 0.9936], ["Ga", 0.7452, 0.475, 0.9962], ["Y", 0.2739, 0.2406, 0.6893], ["Y", 0.5262, 0.1931, 0.7515], ["Y", 0.0471, 0.0716, 0.7207], ["O", 0.5911, 0.8424, 0.8223], ["Y", 0.3158, 0.5711, 0.5146], ["O", 0.2727, 0.8392, 0.4812], ["O", 0.7921, 0.7856, 0.6058], ["O", 0.8934, 0.5094, 0.7209], ["O", 0.9869, 0.1381, 0.6562], ["O", 0.5171, 0.1652, 0.9504], ["O", 0.9124, 0.2264, 0.7366], ["O", 0.3584, 0.3006, 0.6299], ["Y", 0.4567, 0.9815, 0.8245], ["Y", 0.0878, 0.117, 0.8994], ["Y", 0.0264, 0.5346, 0.547], ["Y", 0.5753, 0.9627, 0.927], ["Y", 0.7316, 0.4351, 0.7584], ["O", 0.1435, 0.6391, 0.4641], ["O", 0.4189, 0.4655, 0.5539], ["O", 0.1081, 0.9145, 0.8896], ["Y", 0.226, 0.4556, 0.8736], ["O", 0.6798, 0.558, 0.8583], ["Y", 0.5269, 0.6791, 0.7049], ["O", 0.4357, 0.1861, 0.8273], ["Y", 0.4355, 0.5268, 0.9339], ["O", 0.4065, 0.985, 0.8907], ["O", 0.4392, 0.0175, 0.7569], ["O", 0.3918, 0.5219, 0.7018], ["Y", 0.3616, 0.4822, 0.7675], ["O", 0.1741, 0.7967, 0.6343], ["O", 0.405, 0.656, 0.6316], ["O", 0.7387, 0.7327, 0.4902], ["Y", 0.2838, 0.8276, 0.8954], ["O", 0.4749, 0.9719, 0.4806], ["Y", 0.039, 0.9399, 0.8209], ["Y", 0.1245, 0.0265, 0.6127], ["O", 0.4145, 0.6681, 0.7745], ["O", 0.1787, 0.4209, 0.5324], ["O", 0.4632, 0.9573, 0.6205], ["O", 0.1492, 0.211, 0.7445], ["O", 0.8814, 0.4018, 0.9751], ["O", 0.2563, 0.2229, 0.4935], ["O", 0.0788, 0.8796, 0.7547], ["Y", 0.072, 0.2464, 0.5205], ["O", 0.9951, 0.9237, 0.5763], ["O", 0.8912, 0.876, 0.9776], ["O", 0.8706, 0.0124, 0.7891], ["O", 0.6336, 0.1295, 0.4544], ["O", 0.1481, 0.6329, 0.7385], ["Y", 0.8257, 0.8472, 0.5426], ["O", 0.2337, 0.0973, 0.9464], ["O", 0.281, 0.8784, 0.8252], ["O", 0.0665, 0.722, 0.9544], ["O", 0.1285, 0.3816, 0.6811], ["Y", 0.3394, 0.8022, 0.5931], ["Y", 0.2481, 0.6402, 0.673], ["O", 0.7323, 0.3257, 0.4957], ["O", 0.9667, 0.1951, 0.9436], ["O", 0.2156, 0.0543, 0.6771], ["O", 0.8401, 0.3569, 0.639], ["O", 0.875, 0.6229, 0.9147], ["O", 0.3237, 0.6322, 0.8844], ["O", 0.733, 0.8456, 0.9041], ["O", 0.0888, 0.0517, 0.4901], ["O", 0.6417, 0.0645, 0.8723], ["Y", 0.9909, 0.752, 0.6158], ["O", 0.3394, 0.7874, 0.7044], ["O", 0.916, 0.8007, 0.8399], ["O", 0.4663, 0.1637, 0.6846], ["O", 0.9502, 0.3443, 0.5599], ["Y", 0.0277, 0.3284, 0.6256], ["Y", 0.5483, 0.7903, 0.4978], ["Y", 0.5248, 0.1575, 0.6168], ["Y", 0.3244, 0.3063, 0.5632], ["O", 0.457, 0.7096, 0.5473], ["O", 0.042, 0.4681, 0.8868], ["Y", 0.109, 0.8281, 0.5236], ["Y", 0.5138, 0.3942, 0.6704], ["Y", 0.7366, 0.5283, 0.4926], ["O", 0.237, 0.9471, 0.5603], ["O", 0.3672, 0.4278, 0.4605], ["O", 0.5134, 0.7285, 0.9404], ["O", 0.3972, 0.3717, 0.9787], ["Y", 0.656, 0.9041, 0.6311], ["O", 0.549, 0.5963, 0.4744], ["O", 0.5864, 0.357, 0.6104], ["O", 0.7755, 0.3086, 0.8692], ["O", 0.6863, 0.0787, 0.6534], ["O", 0.3722, 0.2998, 0.7456], ["O", 0.4336, 0.3864, 0.888], ["O", 0.5794, 0.8508, 0.6875], ["Y", 0.5995, 0.0915, 0.521], ["O", 0.908, 0.889, 0.4704], ["O", 0.6834, 0.2489, 0.7908], ["Y", 0.4146, 0.9652, 0.6904], ["Y", 0.0238, 0.5354, 0.9485], ["O", 0.9007, 0.0468, 0.8755], ["Y", 0.3769, 0.1855, 0.906], ["O", 0.6372, 0.5148, 0.956], ["Y", 0.7994, 0.2089, 0.6794], ["O", 0.207, 0.4153, 0.8033], ["O", 0.9924, 0.5498, 0.6157], ["Y", 0.0396, 0.3865, 0.7436], ["O", 0.6287, 0.5613, 0.6593], ["Y", 0.5825, 0.3282, 0.8453], ["Y", 0.5428, 0.563, 0.5897], ["O", 0.5393, 0.4491, 0.7946], ["Y", 0.2418, 0.2239, 0.8058], ["O", 0.6716, 0.6238, 0.7523], ["Y", 0.3015, 0.0341, 0.5056], ["O", 0.4328, 0.1449, 0.5499], ["O", 0.2177, 0.2549, 0.876], ["O", 0.7172, 0.0499, 0.9604], ["O", 0.9613, 0.7124, 0.5429], ["O", 0.6536, 0.3222, 0.7098], ["Y", 0.2615, 0.7859, 0.7654], ["O", 0.6851, 0.1577, 0.5733], ["O", 0.7134, 0.5241, 0.5565], ["Y", 0.7892, 0.158, 0.9124], ["O", 0.1991, 0.6797, 0.5534], ["Y", 0.6891, 0.6622, 0.9156], ["Y", 0.8659, 0.4778, 0.8613], ["Y", 0.5777, 0.6536, 0.8093], ["Y", 0.7586, 0.9259, 0.84], ["Y", 0.7525, 0.3344, 0.5725], ["O", 0.8995, 0.408, 0.7983], ["O", 0.364, 0.8851, 0.9691], ["O", 0.6442, 0.9123, 0.5406], ["Y", 0.9704, 0.7055, 0.7402], ["O", 0.9239, 0.7248, 0.6795], ["O", 0.0758, 0.1312, 0.8242], ["O", 0.1433, 0.201, 0.5808], ["Y", 0.9386, 0.8186, 0.9104], ["Y", 0.8276, 0.5536, 0.6592], ["O", 0.2242, 0.497, 0.9469], ["O", 0.935, 0.4973, 0.4852], ["Y", 0.8693, 0.1967, 0.8065]]}, "structure_after_r2scan": {"lattice_angstrom": [[11.336, 0.0, 0.0], [0.0, 11.336, 0.0], [0.0, 0.0, 32.298]], "sites_fractional": [["Ga", 0.995, 0.991, 0.4466], ["Ga", 0.2792, 0.2827, 0.4444], ["Ga", 0.0191, 0.5308, 0.4413], ["Ga", 0.2261, 0.7428, 0.4371], ["Ga", 0.5207, 0.0194, 0.4293], ["Ga", 0.7235, 0.2455, 0.4448], ["Ga", 0.4763, 0.497, 0.4338], ["Ga", 0.7946, 0.7801, 0.4428], ["As", 0.1245, 0.3773, 0.4002], ["As", 0.3728, 0.1366, 0.3953], ["As", 0.1182, 0.8832, 0.3951], ["As", 0.3676, 0.6362, 0.3925], ["As", 0.6241, 0.3808, 0.3959], ["As", 0.8781, 0.1342, 0.4032], ["As", 0.6375, 0.8702, 0.3958], ["As", 0.8815, 0.6341, 0.3955], ["Ga", 0.0017, 0.2515, 0.3542], ["Ga", 0.2506, 0.0034, 0.3516], ["Ga", 0.0026, 0.7548, 0.3498], ["Ga", 0.2468, 0.4987, 0.3519], ["Ga", 0.5021, 0.2532, 0.3503], ["Ga", 0.7576, 0.0064, 0.3533], ["Ga", 0.5037, 0.7526, 0.3507], ["Ga", 0.7525, 0.5043, 0.3518], ["As", 0.125, 0.125, 0.3071], ["As", 0.375, 0.375, 0.3071], ["As", 0.125, 0.625, 0.3071], ["As", 0.375, 0.875, 0.3071], ["As", 0.625, 0.125, 0.3071], ["As", 0.875, 0.375, 0.3071], ["As", 0.625, 0.625, 0.3071], ["As", 0.875, 0.875, 0.3071], ["Ga", 0.0, 0.0, 0.2633], ["Ga", 0.25, 0.25, 0.2633], ["Ga", 0.0, 0.5, 0.2633], ["Ga", 0.25, 0.75, 0.2633], ["Ga", 0.5, 0.0, 0.2633], ["Ga", 0.75, 0.25, 0.2633], ["Ga", 0.5, 0.5, 0.2633], ["Ga", 0.75, 0.75, 0.2633], ["As", 0.125, 0.375, 0.2194], ["As", 0.375, 0.125, 0.2194], ["As", 0.125, 0.875, 0.2194], ["As", 0.375, 0.625, 0.2194], ["As", 0.625, 0.375, 0.2194], ["As", 0.875, 0.125, 0.2194], ["As", 0.625, 0.875, 0.2194], ["As", 0.875, 0.625, 0.2194], ["Ga", 0.0, 0.25, 0.1755], ["Ga", 0.25, 0.0, 0.1755], ["Ga", 0.0, 0.75, 0.1755], ["Ga", 0.25, 0.5, 0.1755], ["Ga", 0.5, 0.25, 0.1755], ["Ga", 0.75, 0.0, 0.1755], ["Ga", 0.5, 0.75, 0.1755], ["Ga", 0.75, 0.5, 0.1755], ["As", 0.125, 0.125, 0.1316], ["As", 0.375, 0.375, 0.1316], ["As", 0.125, 0.625, 0.1316], ["As", 0.375, 0.875, 0.1316], ["As", 0.625, 0.125, 0.1316], ["As", 0.875, 0.375, 0.1316], ["As", 0.625, 0.625, 0.1316], ["As", 0.875, 0.875, 0.1316], ["Ga", 0.007, 0.999, 0.0878], ["Ga", 0.2497, 0.2451, 0.0876], ["Ga", 0.9975, 0.5004, 0.0855], ["Ga", 0.2508, 0.7493, 0.0863], ["Ga", 0.5038, 0.9958, 0.0863], ["Ga", 0.7516, 0.2459, 0.0888], ["Ga", 0.5028, 0.4977, 0.0851], ["Ga", 0.7489, 0.7456, 0.0858], ["As", 0.1143, 0.3582, 0.0417], ["As", 0.3728, 0.1187, 0.0444], ["As", 0.1376, 0.8861, 0.0425], ["As", 0.3667, 0.616, 0.0404], ["As", 0.625, 0.3579, 0.0433], ["As", 0.8762, 0.1206, 0.0461], ["As", 0.6191, 0.8638, 0.0399], ["As", 0.8696, 0.6198, 0.0394], ["Ga", 0.9627, 0.2572, 0.9955], ["Ga", 0.2723, 0.9978, 0.9917], ["Ga", 0.9987, 0.7702, 0.0046], ["Ga", 0.2664, 0.4505, 0.0012], ["Ga", 0.4871, 0.2426, 0.9985], ["Ga", 0.7814, 0.9705, 0.004], ["Ga", 0.4619, 0.7615, 0.9945], ["Ga", 0.7457, 0.4684, 0.9955], ["Y", 0.2712, 0.2241, 0.6896], ["Y", 0.5268, 0.1569, 0.7476], ["Y", 0.0369, 0.0673, 0.7229], ["O", 0.59, 0.8319, 0.8221], ["Y", 0.3074, 0.5547, 0.5143], ["O", 0.2718, 0.8172, 0.4853], ["O", 0.7727, 0.7601, 0.6056], ["O", 0.8826, 0.4871, 0.7182], ["O", 0.9823, 0.1293, 0.6572], ["O", 0.4997, 0.1513, 0.9519], ["O", 0.9022, 0.2096, 0.7361], ["O", 0.3529, 0.2772, 0.6296], ["Y", 0.4359, 0.9475, 0.8218], ["Y", 0.0833, 0.1011, 0.8989], ["Y", 0.0167, 0.5184, 0.5453], ["Y", 0.572, 0.9623, 0.9287], ["Y", 0.728, 0.4076, 0.7584], ["O", 0.1342, 0.6284, 0.4653], ["O", 0.4079, 0.4481, 0.5543], ["O", 0.1015, 0.9008, 0.8895], ["Y", 0.2242, 0.4368, 0.8745], ["O", 0.6886, 0.5695, 0.8578], ["Y", 0.5081, 0.6519, 0.7052], ["O", 0.4234, 0.1515, 0.8291], ["Y", 0.4413, 0.5079, 0.9321], ["O", 0.4039, 0.958, 0.8896], ["O", 0.4257, 0.9916, 0.7556], ["O", 0.3844, 0.4852, 0.7045], ["Y", 0.3793, 0.4483, 0.7714], ["O", 0.1625, 0.7494, 0.6377], ["O", 0.3902, 0.6211, 0.6333], ["O", 0.7259, 0.7186, 0.4902], ["Y", 0.2777, 0.8068, 0.8968], ["O", 0.4652, 0.9605, 0.4799], ["Y", 0.0364, 0.9151, 0.8197], ["Y", 0.1106, 0.0173, 0.6135], ["O", 0.4135, 0.6393, 0.7753], ["O", 0.1702, 0.4033, 0.5317], ["O", 0.4507, 0.9304, 0.623], ["O", 0.1407, 0.212, 0.7422], ["O", 0.883, 0.3937, 0.9759], ["O", 0.2511, 0.2042, 0.4936], ["O", 0.0666, 0.8384, 0.7563], ["Y", 0.066, 0.2309, 0.5199], ["O", 0.9837, 0.904, 0.5801], ["O", 0.891, 0.8717, 0.9792], ["O", 0.869, 0.9946, 0.7891], ["O", 0.6307, 0.1162, 0.4548], ["O", 0.1213, 0.5899, 0.739], ["Y", 0.8115, 0.8287, 0.5447], ["O", 0.2292, 0.0796, 0.9453], ["O", 0.2668, 0.8427, 0.8247], ["O", 0.0678, 0.7133, 0.9561], ["O", 0.1333, 0.3841, 0.6777], ["Y", 0.3199, 0.7711, 0.5959], ["Y", 0.231, 0.5888, 0.673], ["O", 0.7221, 0.3109, 0.497], ["O", 0.9703, 0.1842, 0.9452], ["O", 0.2031, 0.0373, 0.6783], ["O", 0.831, 0.3383, 0.6377], ["O", 0.873, 0.617, 0.917], ["O", 0.3236, 0.6136, 0.8859], ["O", 0.7281, 0.848, 0.907], ["O", 0.0816, 0.0316, 0.4933], ["O", 0.6385, 0.0749, 0.8763], ["Y", 0.9812, 0.7298, 0.6163], ["O", 0.3221, 0.751, 0.7068], ["O", 0.9025, 0.7965, 0.8444], ["O", 0.4537, 0.1356, 0.6839], ["O", 0.9431, 0.3274, 0.559], ["Y", 0.0198, 0.3205, 0.6246], ["Y", 0.5323, 0.7761, 0.4991], ["Y", 0.5149, 0.1305, 0.617], ["Y", 0.3176, 0.2879, 0.5631], ["O", 0.4466, 0.6922, 0.55], ["O", 0.0388, 0.4619, 0.8859], ["Y", 0.0979, 0.8122, 0.5244], ["Y", 0.5101, 0.3721, 0.6684], ["Y", 0.7248, 0.5142, 0.4928], ["O", 0.2247, 0.9254, 0.5636], ["O", 0.3599, 0.4138, 0.4611], ["O", 0.5101, 0.7116, 0.9426], ["O", 0.4022, 0.3759, 0.9827], ["Y", 0.6413, 0.8778, 0.6351], ["O", 0.5346, 0.5808, 0.4778], ["O", 0.5784, 0.3329, 0.6088], ["O", 0.7693, 0.3038, 0.8694], ["O", 0.6771, 0.0539, 0.6557], ["O", 0.3729, 0.2654, 0.749], ["O", 0.4313, 0.3601, 0.8879], ["O", 0.5603, 0.8251, 0.6904], ["Y", 0.592, 0.076, 0.5207], ["O", 0.8993, 0.877, 0.472], ["O", 0.681, 0.2125, 0.7903], ["Y", 0.391, 0.9345, 0.6912], ["Y", 0.0226, 0.5263, 0.9481], ["O", 0.8961, 0.057, 0.8728], ["Y", 0.3707, 0.1612, 0.9026], ["O", 0.6414, 0.503, 0.9537], ["Y", 0.7937, 0.1889, 0.6779], ["O", 0.2181, 0.4001, 0.8052], ["O", 0.9815, 0.5279, 0.6145], ["Y", 0.0407, 0.3894, 0.7423], ["O", 0.6151, 0.5396, 0.658], ["Y", 0.5825, 0.2782, 0.8454], ["Y", 0.5332, 0.5449, 0.5893], ["O", 0.5547, 0.4235, 0.7984], ["Y", 0.2395, 0.2063, 0.8042], ["O", 0.6683, 0.5995, 0.75], ["Y", 0.2936, 0.0148, 0.5085], ["O", 0.424, 0.1229, 0.5512], ["O", 0.2097, 0.2351, 0.8746], ["O", 0.7143, 0.0527, 0.9625], ["O", 0.9505, 0.6967, 0.5436], ["O", 0.6457, 0.2973, 0.7091], ["Y", 0.2421, 0.7378, 0.7663], ["O", 0.6786, 0.1362, 0.5738], ["O", 0.7054, 0.5058, 0.5571], ["Y", 0.7909, 0.16, 0.9147], ["O", 0.1868, 0.6599, 0.5539], ["Y", 0.687, 0.6607, 0.9158], ["Y", 0.8601, 0.4711, 0.8609], ["Y", 0.5839, 0.6411, 0.8075], ["Y", 0.7524, 0.9243, 0.8419], ["Y", 0.7441, 0.3147, 0.5711], ["O", 0.8973, 0.3951, 0.798], ["O", 0.3666, 0.8774, 0.971], ["O", 0.6315, 0.8968, 0.5398], ["Y", 0.9489, 0.6826, 0.738], ["O", 0.9029, 0.704, 0.6777], ["O", 0.0789, 0.1042, 0.8176], ["O", 0.1354, 0.1865, 0.5809], ["Y", 0.9353, 0.8087, 0.9127], ["Y", 0.812, 0.5338, 0.657], ["O", 0.2201, 0.4809, 0.9474], ["O", 0.9233, 0.4854, 0.4842], ["Y", 0.8723, 0.1786, 0.8069]]}, "definitions": "The barrier for holes is the channel's valence edge less the insulator's, and that for electrons is the insulator's conduction edge less the channel's. By our own rule, the glass's valence edge passes over one filled level for every 20 anions, which in oxides usually puts it 0.2 to 0.7 eV under the highest, and with nitrogen can put it further. Its conduction edge passes over up to as many empty levels that are spread over fewer than ten atoms.", "run_times": ["r²SCAN and HSE06 on the channel's crystal in our DFT code (8 atoms): 46 s on 16 vCPUs (Intel Xeon).", "melt, quench and vibrations of the glass with PET-MAD, 6 runs (100 atoms): 794 to 1,457 s each on 4 vCPUs (AMD EPYC, Intel Xeon).", "r²SCAN relaxation of the glass in our DFT code, 6 runs (100 atoms): 71 to 793 s each on 16 vCPUs (AMD EPYC, Intel Xeon).", "levels of the glass in our DFT code, once with HSE06 and twice with dielectric-dependent PBE0, 6 runs (100 atoms): 268 to 374 s each on 16 vCPUs (AMD EPYC, Intel Xeon).", "melt and quench of the insulator on the channel with PET-MAD, 10 runs (225 atoms): 524 to 1,222 s each on 16 vCPUs (AMD EPYC, Intel Xeon).", "r²SCAN relaxation of the stack in our DFT code, 10 runs (225 atoms): 212 to 757 s each on 16 vCPUs (AMD EPYC, Intel Xeon)."]}